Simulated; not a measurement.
{"fragment": "CH2CH2I", "formula": "C2H4I", "covered_by": "CH2CHCHCH2*, 2 in the cell, or 2.0 a nm²", "face": "Ru(0001)", "about": "Part of a network of reactions for the thermal atomic layer deposition of Ru on itself. The slab was cut from the crystal at rev-vdW-DF2's lattice (a = 2.711, c = 4.276 Å), and is 6.4 Å thick, with its lowest 50% of atoms held. In rev-vdW-DF2's tests of this slab with Cl, CO and an adatom, a finer k-mesh than the energies' moved an energy of adsorption by up to 0.01 eV (0.5%), a wider cell (where the site was the same) by 0.01 eV (0.6%), and more held layers by 0.07 eV (3.3%), where the percentages are of those energies' mean size.", "method": "Plane-wave PAW DFT in our DFT code. rev-vdW-DF2 made the structures and vibrations, from starts that learned potentials proposed, and r²SCAN+rVV10, optB88-vdW and RPBE are single points on those structures. optB88-vdW is close kin to rev-vdW-DF2, so their agreement shows little. RPBE has no dispersion, so it binds large fragments too weakly, to the slab and to each other. A star marks what is adsorbed. Energies are electronic, with no zero-point energy unless they say so. PET-MAD ran with D3 dispersion. The slab is Ru64, with its lowest 32 atoms held, in a cell of 1.02 nm² by 22.5 Å, with a dipole correction. Its k-mesh is 2×2 shifted for structures and 3×3 shifted for energies, which are extrapolated from a Gaussian smearing of 0.2 eV. Each energy had a search for lower electronic states. rev-vdW-DF2's also tested for a magnet, and the other methods have spin only where it found one. In a bond or a structure the slab's atoms are marked (s) and the layer's (l), and z is from the slab's highest atom under the layer alone. Atoms count as bonded within 1.22 times the sum of their covalent radii plus 0.1 Å, and hollows of different stacking aren't told apart. Wavenumbers are with the slab held still, so by the reduced mass the stretch of a bond to one of its atoms is too low, by up to about half where that atom is much the lighter. The layer is held still too, so the stretch of a heavy atom's bond to one of its light atoms can be several times too low. The layer's copies are spectators, and whatever the equation names is added to them. Every structure has that same count, which stay whole on the slab but are arranged anew, and its energy is taken against the layer alone, as its own search arranged it, which needn't be the lowest way. What is added can squeeze the spectators into the rest of a small cell, which can cost more than on a wide face at this coverage. Only a metal atom that is added, bare or in a complex, may bond to spectators, and not if one of its ligands is their like. Any other bond to one counts as another species, and so as another step. Whether such a layer would form, or last at a process's temperature, isn't tested here.", "the_layer_alone_in_rev-vdW-DF2": {"copies_by_their_bonds": {"C to 1 Ru (×2); C to 2 Ru; C to 3 Ru": 2}}, "known_errors": ["Against 9 binding energies of H, O and small molecules on Ru, Rh and Ir, derived from measurements, the mean absolute error was 0.33 eV (29% of the mean size) in rev-vdW-DF2, 0.49 (43%) in r²SCAN+rVV10, 0.33 (29%) in optB88-vdW and 0.29 (25%) in RPBE. In rev-vdW-DF2, all of them were too strong. RPBE's error is mostly that of NH₃ and two alkanes, which it binds too weakly or not at all. In rev-vdW-DF2, 7 differences between them of over 0.2 eV (0.61 on average) were 25% off, and 100% had the right sign. So rev-vdW-DF2 missed our pass mark (0.2 eV and 25%, with differences under 50% off and 85% right in sign). Trends between faces are barely tested. No measured case had a halogen, a precursor or a large ligand, or was on Mo or a compound.", "That check is of clean faces. Among spectators only two values were checked, water's binding among O on Ru and CO's barrier to burning among O on Rh (with 0.44 of a layer, against the measured 0.5), and the mean absolute error was 0.18 eV (20% of the mean size) in rev-vdW-DF2, 0.33 (37%) in r²SCAN+rVV10, 0.18 (21%) in optB88-vdW and 0.27 (30%) in RPBE. These are too few for a pass.", "A lower arrangement may exist. A fragment that is no step's reactant has seldom had such a start.", "Of 161 random states and tops on covered faces, a search twice as long from another seed found one lower by over 0.1 eV for 29 (18%), by 1.12 eV at most, and only a higher one for 25. It found one for 1 of the 2 that had none.", "In 14 random cases with no spin in the narrower cells, VASP's r²SCAN+rVV10 gave the saddles' heights over their two ends within 0.008 eV of this program's on average (1.0% of their mean size), and 0.04 eV at worst."], "search": "The learned potential PET-MAD relaxed 72 starts, and then 32 changes to the lowest. Some were set aside, as it broke up (16 starts); it bonded to a spectator (4 starts). Another learned potential relaxed the lowest again. DFT relaxed 5 of the proposed structures.", "reaction": "2 CH4(g) + HI(g) → CH2CH2I* + 2.5 H2(g)", "its_energy_eV": {"covered": {"rev-vdW-DF2": 0.79, "r²SCAN+rVV10": 0.84, "optB88-vdW": 0.65, "RPBE": 2.23, "range": "1.58 eV, 140% of their mean size (0.19 eV without RPBE)", "signs": "agree"}}, "in_rev-vdW-DF2": {"bonded": "C to 1 Ru; I to 1 Ru", "bonds_to_the_slab_Å": {"C1–Ru(s)": [2.19], "I7–Ru(s)": [2.65]}, "own_bonds_Å": {"C1–H2": 1.1, "C1–H3": 1.11, "C1–C4": 1.49, "C4–H5": 1.1, "C4–H6": 1.1, "C4–I7": 2.28}, "bader_charge_e": -0.26, "bader_charges_e": {"C1": -0.17, "H2": -0.03, "H3": -0.01, "C4": -0.11, "H5": 0.02, "H6": 0.02, "I7": 0.02}, "work_function_eV": {"the_layer_alone": 3.98, "with_it": 3.71}, "wavenumbers_cm-1": "23 45 97 113 176 248 350 410 531 762 927 963 1004 1091 1188 1351 1389 2823 2908 2935 3010", "to_the_nearest_spectators_Å": ["H3–H(l) 2.40", "I7–H(l) 3.51"], "structure_Å": "C1 0.00 0.00 2.18; H2 -0.91 -0.54 2.48; H3 -0.21 1.08 2.36; C4 1.14 -0.38 3.07; H5 2.05 0.21 2.91; H6 0.91 -0.47 4.14; I7 1.86 -2.48 2.59; Ru(s) 0.27 -0.09 0.01; Ru(s) 1.67 -2.44 -0.05; H(l) 1.33 2.92 2.32; H(l) 0.39 -5.66 2.24"}, "notes": ["On the clean face it relaxed to C2H4* + I*."], "doubts": ["Some of these results are doubtful; see the notes after them."], "notes_on_the_results": {"doubts": ["In rev-vdW-DF2 4 of 5 starts of CH2CH2I* didn't stay as they were. The lowest of those became C2H4* + I*, 1.95 eV below the given state, which may be short-lived."]}, "run_times": ["a search for a fragment's layers with the learned potential PET-MAD (124 atoms): 1,649 s on 16 vCPUs (AMD EPYC).", "anneals by molecular dynamics, and relaxations with a learned potential, and not DFT (84 atoms): 85 s on one shared H100.", "relaxations with a learned potential, and not DFT, 2 runs (84 to 91 atoms): 1 to 5 s each on one shared H100.", "rev-vdW-DF2 relaxation of a slab in our DFT code, 9 runs (84 to 91 atoms): 66 to 935 s each on 16 vCPUs (AMD EPYC, Intel Xeon).", "rev-vdW-DF2 single point on a slab in our DFT code, with a search for lower electronic states, 4 runs (84 to 91 atoms): 41 to 842 s each on 16 vCPUs (AMD EPYC, Intel Xeon).", "a search for a fragment's poses with the learned potential PET-MAD (71 atoms): 662 s on 16 vCPUs (AMD EPYC).", "a search for a fragment's poses among spectators with the learned potential PET-MAD (91 atoms): 666 s on 16 vCPUs (Intel Xeon).", "r²SCAN+rVV10 single point on a slab in our DFT code, with a search for lower electronic states, 2 runs (84 to 91 atoms): 284 to 415 s each on 16 vCPUs (Intel Xeon).", "optB88-vdW single point on a slab in our DFT code, with a search for lower electronic states, 2 runs (84 to 91 atoms): 76 to 106 s each on 16 vCPUs (AMD EPYC, Intel Xeon).", "RPBE single point on a slab in our DFT code, with a search for lower electronic states, 2 runs (84 to 91 atoms): 41 to 71 s each on 16 vCPUs (AMD EPYC, Intel Xeon).", "rev-vdW-DF2 force constants of an adsorbate by finite differences in our DFT code, 2 runs (91 atoms): 425 to 1,006 s each on 16 vCPUs (Intel Xeon)."]}